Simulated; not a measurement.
{"formula": "ScAg3Zn2", "space_group": "P6_3/mmc", "property": "relaxed structure and formation energy", "method": {"name": "r²SCAN", "program": "dft", "known_error": "On alloys and other crystals with few anions or none in our tests, it missed measured formation enthalpies by 0.05 eV per atom and volumes by 1.5% on average. Its competing phases and elements may have used any of our builds. Put on one zero, their energies agreed within 0.13 meV per atom in nine of ten, but about one magnetic run in fifty ended in another state."}, "notes": ["A learned potential took the relaxation's first steps, and DFT finished it. No distortion of lower symmetry was looked for, except any that an order of spins or orbitals brings, so the crystal may be unstable against one.", "The hull is built from a list of measured and predicted phases of these elements, in the same method. Most of those were relaxed by a learned potential and then loosely by DFT, which in a few left the potential's cell as it was.", "In our tests the cohesive energies of 22 transition metals missed by 0.4 eV per atom on average, and a compound carries its elements' errors in proportion.", "The states at the Fermi level are averaged over about 0.1 eV.", "A label such as Ag1 counts that element's sites, in the structure's order.", "The formation energy is relative to hcp Sc (ferromagnetic in r²SCAN, unlike the real metal; the moments lower that metal by about 40 meV per Sc atom), fcc Ag and hcp Zn.", "Our list of phases has no other structure of this formula, so none was compared."], "values": {"formation_energy_eV_per_atom": -0.154, "energy_above_hull_meV_per_atom": 64, "cohesive_energy_eV_per_atom": 2.75, "band_gap_eV": 0.0, "states_at_fermi_level_per_eV_per_atom": 0.47, "unenhanced_sommerfeld_coefficient_mJ_per_K2_per_mol_of_atoms": 1.11, "density_g_per_cm3": 8.05, "volume_Å3_per_atom": 17.17, "magnetic_order": "none", "dimensions_of_bonding": 3, "is_polar": false, "nearest_neighbours_Å": {"Ag–Zn": 2.61, "Sc–Ag": 2.92}, "neighbours": {"Sc": "8 Ag (2 at 2.92 and 6 at 3.05 Å) and 6 Zn at 2.98 Å", "Ag1": "2 Sc at 2.92 Å, 6 Ag at 2.92 Å and 6 Zn at 2.99 Å", "Ag2": "4 Zn (3 at 2.61 and 1 at 2.80 Å), 4 Ag (3 at 2.92 and 1 at 3.19 Å) and 3 Sc at 3.05 Å", "Zn": "7 Ag (3 at 2.61, 1 at 2.80 and 3 at 2.99 Å), 1 Zn at 2.89 Å and 3 Sc at 2.98 Å"}, "lowest_mixture_of_other_formulas": [{"formula": "Sc2Ag4Zn3", "space_group": "Fmmm", "share_of_atoms": 0.5, "formation_energy_eV_per_atom": -0.276, "structure_is_by_analogy": true}, {"formula": "Ag", "share_of_atoms": 0.278}, {"formula": "ScZn3", "space_group": "Pnma", "share_of_atoms": 0.222, "formation_energy_eV_per_atom": -0.359, "structure_is_by_analogy": true}], "energy_above_that_mixture_meV_per_atom": 64}, "structure": {"cell": {"a": 4.514, "c": 11.674}, "sites": [["Sc", "2b", 0, 0, 0.25], ["Ag", "2a", 0, 0, 0], ["Ag", "4f", "1/3", "2/3", 0.1136], ["Zn", "4f", "1/3", "2/3", 0.626]], "relaxed_in": "r²SCAN", "before_relaxation": {"source": "a calculated one from the Alexandria database", "space_group": "P6_3/mmc", "cell": {"a": 4.573, "c": 11.718}, "sites": [["Sc", "2b", 0, 0, 0.25], ["Ag", "2a", 0, 0, 0], ["Ag", "4f", "1/3", "2/3", 0.1172], ["Zn", "4f", "1/3", "2/3", 0.6251]]}}, "notes_on_the_results": {"notes": ["No lower state came from starting with parallel or opposed spins."]}, "run_times": {"relaxation_and_ground_state": ["The learned potential PET-MAD, first guess at the structure, which DFT may not use (12 atoms): 10 s on 4 vCPUs (AMD EPYC).", "r²SCAN single point, 8 runs (12 atoms): from 6 s (192 k-points, light settings) to 12 s (192 k-points, spin-polarised, light settings) on 4 vCPUs (AMD EPYC), summing to 68 s.", "r²SCAN single point, 3 runs (24 atoms, spin-polarised, light settings): from 15 s (128 k-points) to 27 s (96 k-points) on 16 vCPUs (Intel Xeon), summing to 60 s.", "r²SCAN relaxation (12 atoms, 256 k-points, 6 steps): 11 s on 16 vCPUs (Intel Xeon).", "r²SCAN single point with band energies (12 atoms, 324 k-points, bands at 120 k-points): 28 s on 16 vCPUs (Intel Xeon).", "Together these used 32 vCPU-minutes."]}}